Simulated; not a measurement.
{"formula": "BiCo(PO4)2", "space_group": "P-3m1", "property": "relaxed structure and formation energy", "method": {"name": "r²SCAN+U (U = 2.3 eV on Co)", "program": "dft", "known_error": "On oxides and halides with a U in our tests, it missed measured formation enthalpies by 0.03 eV per atom and volumes by 1% on average. Its competing phases and elements may have used any of our builds. Put on one zero, their energies agreed within 0.13 meV per atom in nine of ten, but about one magnetic run in fifty ended in another state."}, "notes": ["A learned potential took the relaxation's first steps, and DFT finished it. No distortion of lower symmetry was looked for, except any that an order of spins or orbitals brings, so the crystal may be unstable against one.", "The values with spin–orbit coupling rest on a further run, with no atom moved and the spins started along c. All the others leave it out. In our tests on four compounds of Pb, formation energies lay 0.12 eV per atom below measured enthalpies on average without the coupling, and 0.03 below with it.", "The hull is built from a list of measured and predicted phases of these elements, in the same method. Most of those were relaxed by a learned potential and then loosely by DFT, which in a few left the potential's cell as it was.", "The energies of the metals with a U, and of O₂, F₂ and Cl₂, each have a shift that is fitted to measured formation enthalpies.", "A label such as O1 counts that element's sites, in the structure's order.", "Our list of phases has no other structure of this formula, so none was compared.", "Its gap is called direct or indirect in the zone of the magnetic cell, which is twice as large as the crystal's primitive cell and folds its bands.", "In our tests on oxides, the gap in r²SCAN with a U missed measured ones by 0.5 eV on average, and was about as often too wide as too narrow.", "r²SCAN+U can choose the wrong magnetic order, or give one to a crystal that really has none."], "caution": "Some of these results are doubtful; see the notes after them.", "values": {"formation_energy_eV_per_atom": -1.968, "energy_above_hull_meV_per_atom": 103, "band_gap_eV": 1.09, "gap_is_direct": false, "least_direct_gap_eV": 1.18, "density_g_per_cm3": 5.12, "volume_Å3_per_atom": 12.37, "magnetic_order": "antiferromagnetic", "kind_of_order_is_decided_in_this_method": false, "net_moment_μB_per_formula_unit": 0.0, "formation_energy_with_spin_orbit_eV_per_atom": -1.92, "band_gap_with_spin_orbit_eV": 1.06, "dimensions_of_bonding": 3, "is_polar": false, "nearest_neighbours_Å": {"P–O": 1.52, "Co–O": 1.97, "Bi–O": 2.49}, "neighbours": {"Bi": "12 O (6 at 2.49 and 6 at 2.96 Å)", "Co": "6 O at 1.97 Å [CoO₆ octahedron, angles 82 to 98°]", "P": "4 O (1 at 1.52 and 3 at 1.54 Å)", "O1": "1 P at 1.52 Å and 3 Bi at 2.96 Å", "O2": "1 P at 1.54 Å, 1 Co at 1.97 Å (P–O–Co 158°) and 1 Bi at 2.49 Å"}, "shortest_distances_of_other_pairs_Å": {"Bi–Co": 3.27}, "lowest_mixture_of_other_formulas": [{"formula": "BiPO4", "space_group": "P2_1/c", "share_of_atoms": 0.5, "formation_energy_eV_per_atom": -2.187, "structure_is_from": "the Materials Project"}, {"formula": "Co2P2O7", "space_group": "P2_1/c", "share_of_atoms": 0.458, "formation_energy_eV_per_atom": -2.133, "structure_is_from": "the Materials Project"}, {"formula": "O2", "share_of_atoms": 0.042}], "energy_above_that_mixture_meV_per_atom": 103}, "structure": {"cell": {"a": 5.119, "c": 6.54}, "sites": [["Bi", "1a", 0, 0, 0], ["Co", "1b", 0, 0, 0.5], ["P", "2d", "1/3", "2/3", 0.23], ["O", "2d", "1/3", "2/3", 0.9971], ["O", "6i", 0.1687, 0.8313, 0.3046]], "relaxed_in": "r²SCAN+U (U = 2.3 eV on Co)", "before_relaxation": {"source": "a calculated one from the Alexandria database", "space_group": "P-3m1", "cell": {"a": 5.159, "c": 6.611}, "sites": [["Bi", "1a", 0, 0, 0], ["Co", "1b", 0, 0, 0.5], ["P", "2d", "1/3", "2/3", 0.2304], ["O", "2d", "1/3", "2/3", 0.9981], ["O", "6i", 0.1684, 0.8316, 0.3045]]}}, "notes_on_the_results": {"notes": ["Through its 12 O, Bi shares faces with 2 Co, and edges with 6 Bi and 6 P. Through its 6 O, Co shares faces with 2 Bi, and corners with 6 P. Through its 4 O, P shares edges with 3 Bi, and corners with 3 Co.", "The formation energy is relative to rhombohedral Bi, Co's fitted energy, black P (measured enthalpies usually start from red P or else from white P, which lies higher) and O₂'s fitted energy.", "Occupations of the d shells' natural orbitals, out of 1 for each spin, with U = 2.3 eV on Co: Co, majority 1.00 × 3, 0.99 × 2 and minority 1.00, 0.28 × 2, 0.13 × 2.", "The electrons with a U may settle in several states, and this is the lowest that a search found in this cell."]}, "run_times": {"relaxation_and_ground_state": ["The learned potential PET-OMat, first guess at the structure, which DFT may not use (12 atoms): 10 s on 4 vCPUs (AMD EPYC).", "r²SCAN+U single point, 10 runs: from 7 s (12 atoms, 144 k-points, light settings) to 21 s (24 atoms, 72 k-points, spin-polarised, light settings) on 4 vCPUs (AMD EPYC), summing to 2.1 min.", "r²SCAN+U single point, 3 runs (24 atoms, spin-polarised): from 12 s (72 k-points, light settings) to 15 s (120 k-points) on 16 vCPUs (AMD EPYC), summing to 39 s.", "r²SCAN+U search for the lowest filling of the orbitals, 2 runs (spin-polarised, light settings): 15 s (24 atoms, 12 k-points) and 19 s (12 atoms, 18 k-points) on 4 vCPUs (AMD EPYC).", "r²SCAN+U relaxation, 2 runs (12 atoms, spin-polarised): 10 s (144 k-points, 2 steps) and 11 s (100 k-points, 6 steps) on 16 vCPUs (AMD EPYC).", "r²SCAN+U relaxation (12 atoms, 144 k-points, 7 steps): 17 s on 4 vCPUs (AMD EPYC).", "r²SCAN+U single point with band energies, 4 runs (24 atoms, spin-polarised): from 11 s (24 k-points, bands at 13 k-points) to 34 s (120 k-points, bands at 93 k-points) on 16 vCPUs (AMD EPYC), summing to 81 s.", "r²SCAN+U+SOC single point with band energies (24 atoms, 24 k-points, bands at 13 k-points): 28 s on 16 vCPUs (AMD EPYC).", "Together these used 58 vCPU-minutes."]}}